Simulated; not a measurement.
{"formula": "AgInSe2", "space_group": "Pna2_1", "property": "Bader charges", "method": {"name": "r²SCAN+rVV10, with Bader's analysis of the density", "program": "our DFT code", "known_error": "In our tests on over 100 crystals, our DFT code's and VASP's mean charges of an element differed by 0.01 e in the median, and by about 0.3 e at most, in perchlorates, where our DFT code's match a calculation with all the electrons."}, "notes": ["A Bader charge is not an oxidation state: in a salt it's usually smaller, and in an alloy it also counts how the atoms share the space.", "Our own script averages the atoms' charges, and gives any maximum of the density on a bond between two like atoms of a non-metal or metalloid to those atoms.", "The remaining notes are on the crystal's structure and ground state.", "r²SCAN+rVV10 puts Cu's and Ag's filled d levels too high, so such a compound's gap is typically 0.6 to 1.1 eV too narrow, and can close."], "structure": {"cell": {"a": 7.324, "b": 8.603, "c": 7.016}, "sites": [["Ag", "4a", 0.092, 0.1224, 0], ["In", "4a", 0.0772, 0.6256, 0.0053], ["Se", "4a", 0.072, 0.626, 0.6342], ["Se", "4a", 0.0867, 0.1253, 0.6249]], "relaxed_in": "r²SCAN+rVV10", "starting_structure": "a calculated one from the Open Quantum Materials Database"}, "values": {"mean_charges_e": {"Ag": 0.33, "In": 1.15, "Se": -0.74}, "mean_basin_volumes_Å3": {"Ag": 23.9, "In": 21.1, "Se": 32.7}}, "ground_state": {"method": "r²SCAN+rVV10", "program": "our DFT code", "energy_above_hull_meV_per_atom": 0, "magnetic_order": "none"}, "run_times": {"this_property": ["Our DFT code, r²SCAN+rVV10 single point with Bader charges (16 atoms, 96 k-points): 21 s on 16 vCPUs (AMD EPYC)."]}}